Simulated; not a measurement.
{"formula": "BaSbAs", "space_group": "Amm2", "property": "relaxed structure and formation energy", "method": {"name": "r²SCAN+rVV10", "program": "dft"}, "notes": ["A learned potential took the relaxation's first steps, and DFT finished it. No distortion of lower symmetry was looked for, except any that an order of spins or orbitals brings, so the crystal may be unstable against one.", "The values with spin–orbit coupling rest on a further run, with no atom moved. All the others leave it out.", "The hull is built from a list of measured and predicted phases of these elements, in the same method. Most of those were relaxed by a learned potential and then loosely by DFT, which in a few left the potential's cell as it was.", "The states at the Fermi level are averaged over about 0.1 eV.", "A label such as Sb1 counts that element's sites, in the structure's order.", "The formation energy is relative to bcc Ba, rhombohedral Sb and grey As."], "structure": {"cell": {"a": 4.474, "b": 19.541, "c": 4.405}, "sites": [["Ba", "4d", 0, 0.1479, 0], ["Sb", "2a", 0, 0, 0.4964], ["Sb", "2b", 0.5, 0, 0.068], ["As", "4e", 0.5, 0.2178, 0.5013]], "relaxed_in": "r²SCAN+rVV10", "before_relaxation": {"source": "a calculated one from the Alexandria database", "space_group": "Amm2", "cell": {"a": 4.506, "b": 19.846, "c": 4.491}, "sites": [["Ba", "4d", 0, 0.1482, 0], ["Sb", "2a", 0, 0, 0.4944], ["Sb", "2b", 0.5, 0, 0.0711], ["As", "4e", 0.5, 0.2188, 0.5023]]}}, "values": {"formation_energy_eV_per_atom": -0.948, "energy_above_hull_meV_per_atom": 9, "cohesive_energy_eV_per_atom": 3.64, "band_gap_eV": 0.0, "states_at_fermi_level_per_eV_per_atom": 0.28, "unenhanced_sommerfeld_coefficient_mJ_per_K2_per_mol_of_atoms": 0.66, "density_g_per_cm3": 5.76, "volume_Å3_per_atom": 32.09, "magnetic_order": "none", "formation_energy_with_spin_orbit_eV_per_atom": -0.952, "band_gap_with_spin_orbit_eV": 0.0, "states_at_fermi_level_with_spin_orbit_per_eV_per_atom": 0.28, "dimensions_of_bonding": 3, "is_polar": true, "nearest_neighbours_Å": {"As–As": 2.54, "Sb–Sb": 2.93, "Ba–As": 3.42}, "neighbours": {"Ba": "6 As (2 at 3.42, 2 at 3.43 and 2 at 3.45 Å) and 4 Sb (1 at 3.62, 1 at 3.64 and 2 at 3.67 Å)", "Sb1": "4 Sb (2 at 2.93 and 2 at 3.37 Å, the nearest two 100° apart) and 4 Ba (2 at 3.62 and 2 at 3.64 Å)", "Sb2": "4 Sb (2 at 2.93 and 2 at 3.37 Å, the nearest two 100° apart) and 4 Ba at 3.67 Å", "As": "2 As at 2.54 Å (121° apart) and 6 Ba (2 at 3.42, 2 at 3.43 and 2 at 3.45 Å)"}, "lowest_mixture_of_other_formulas": [{"formula": "BaAs2", "space_group": "Pc", "share_of_atoms": 0.5, "formation_energy_eV_per_atom": -0.992, "structure_is_from": "the Materials Project"}, {"formula": "BaSb2", "space_group": "P2_1/m", "share_of_atoms": 0.5, "formation_energy_eV_per_atom": -0.903, "structure_is_from": "the Materials Project"}], "energy_above_that_mixture_meV_per_atom": -1}, "notes_on_the_results": {"notes": ["Through its 6 As, Ba shares faces with 4 Ba, edges with 6 Ba, and corners with 4 Ba (Ba–As–Ba 133°). That count leaves out Sb.", "The crystal lies 9 meV per atom above another structure of this formula, one from Alexandria in space group P2_1/m. That structure has a formation energy of −0.958 eV per atom and 32.2 Å³ per atom, and is listed with 6 atoms in its primitive cell. On its own mesh of k-points, that structure's gap is zero in r²SCAN+rVV10.", "No moments survive from a start with parallel spins.", "Its electrons could fill whole bands, but these overlap the next by at least 1.24 eV."], "on_the_method": {"known_error": "On compounds with a large volume per atom in our tests, it missed measured formation enthalpies by 0.06 eV per atom and volumes by 1.7% on average. Its competing phases and elements may have used any of our builds. Put on one zero, their energies agreed within 0.13 meV per atom in nine of ten, but about one magnetic run in fifty ended in another state."}}, "run_times": {"relaxation_and_ground_state": ["The learned potential PET-MAD, first guess at the structure, which DFT may not use (6 atoms): 13 s on 4 vCPUs (AMD EPYC).", "r²SCAN+rVV10 single point, 4 runs (6 atoms): from 11 s (160 k-points, light settings) to 26 s (560 k-points) on 4 vCPUs (AMD EPYC), summing to 74 s.", "r²SCAN+rVV10 relaxation, 2 runs (6 atoms): 21 s (200 k-points, 9 steps) and 21 s (560 k-points, 6 steps) on 16 vCPUs (AMD EPYC).", "r²SCAN+rVV10 single point with band energies (6 atoms, 280 k-points, bands at 238 k-points): 12 s on 16 vCPUs (AMD EPYC).", "r²SCAN+rVV10 single point with density of states (6 atoms, 100 k-points, 800-point k-mesh for the density of states): 12 s on 16 vCPUs (AMD EPYC).", "r²SCAN+rVV10+SOC single point with density of states (6 atoms, 100 k-points, 800-point k-mesh for the density of states): 31 s on 16 vCPUs (AMD EPYC).", "Together these used 32 vCPU-minutes."]}}